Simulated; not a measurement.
{"material": "Rh(111) on CoSi(110) (FeSi structure)", "family": "metal films on ceramics with which they would react", "design": {"metal": "Rh(111)", "substrate": "CoSi(110)"}, "interface": "Rh(111) on CoSi(110) (FeSi structure)", "metal_structure": "fcc", "model": "A clean film on a clean face, at 0 K. It is strained to a common cell with at least six of its atoms to a layer, and never to a smaller one or a multiple of that, even where the two lattices match, so it usually meets the face at many different sites. The work of adhesion is the work to part them, or twice the metal's surface energy if that is less. The contact angle follows from it by the Young–Dupré equation.", "method": "r²SCAN+rVV10 with PAW at 450 eV, in the DFT code. The learned potential PET-MAD searched for the face's reconstruction and the film's placing, and DFT relaxed the lowest that it found, with the ceramic's lower half held and the film's outer layers rigid. There is no dipole correction. Each material's crystal and surface energy, and an insulator's band edges, were calculated once beforehand, and aren't among this design's timed runs.", "check_against_measurements": {"summary": "This method failed its check. On 45 pairs that would react, changes in the work of adhesion were 1.3 J/m² from those of liquid drops, mostly read at second hand, where 0.45 was allowed and predicting none gives 0.94. Under half of the large changes had the right sign. The drops' works were divided by 0.78, for temperature. A real drop lies on the products of its reaction, while this film lies on the unreacted crystal. The angle was not scored, and the height and any barrier are unchecked.", "properties": {}}, "caution": "Some of these results are doubtful; see the notes after them.", "work_of_adhesion_J_per_m2": 4.26, "work_to_part_J_per_m2": 4.26, "work_to_part_before_sides_relax_J_per_m2": 4.98, "work_to_part_by_PET_MAD_J_per_m2": 3.62, "given_back_as_sides_relax_J_per_m2": {"film": 0.57, "ceramic": 0.15}, "contact_angle_degrees": 54, "metal_surface_energy_J_per_m2": 2.67, "ceramic_surface_energy_mean_of_both_faces_J_per_m2": 2.45, "first_layer_above_highest_ceramic_atom_angstrom": 1.63, "first_layer_to_nearest_ceramic_atom": {"Rh–Si": {"least_angstrom": 2.26, "mean_angstrom": 2.41, "film_atoms": 14, "film_atoms_near_the_least": 11, "near_means_within_angstrom": 0.35}, "Rh–Co": {"least_angstrom": 2.5, "mean_angstrom": 2.77, "film_atoms": 14, "film_atoms_near_the_least": 10, "near_means_within_angstrom": 0.35}}, "in_the_top_angstrom_of_a_cell_of_the_bare_face": "2 Si and 1 Co", "area_angstrom2": 81.2, "film_principal_strains": [-0.0099, -0.0569], "angle_as_laid_between_film_shortest_in_plane_bond_and_face_shortest_repeat_degrees": 31.2, "k_mesh": [6, 2, 1], "crystals": ["CoSi is indexed in P213, with a = 4.376 Å, as DFT relaxed it. It started from the Crystallography Open Database's entry 1010036, which PET-MAD relaxed first."], "structure_relaxed_by_PET_MAD": {"cell_angstrom": [[0.0, 4.376, 0.0], [-18.564, 0.0, 0.0], [0.0, 0.0, 28.196]], "elements": ["Si", "Si", "Si", "Co", "Co", "Co", "Si", "Si", "Si", "Co", "Co", "Co", "Co", "Co", "Co", "Co", "Co", "Co", "Si", "Si", "Si", "Si", "Si", "Si", "Si", "Si", "Si", "Co", "Co", "Co", "Si", "Si", "Si", "Co", "Co", "Co", "Co", "Co", "Co", "Co", "Co", "Co", "Si", "Si", "Si", "Si", "Si", "Si", "Si", "Si", "Si", "Co", "Co", "Co", "Si", "Si", "Si", "Co", "Co", "Co", "Co", "Co", "Co", "Co", "Co", "Co", "Si", "Si", "Si", "Si", "Si", "Si", "Rh", "Rh", "Rh", "Rh", "Rh", "Rh", "Rh", "Rh", "Rh", "Rh", "Rh", "Rh", "Rh", "Rh", "Rh", "Rh", "Rh", "Rh", "Rh", "Rh", "Rh", "Rh", "Rh", "Rh", "Rh", "Rh", "Rh", "Rh", "Rh", "Rh", "Rh", "Rh", "Rh", "Rh", "Rh", "Rh", "Rh", "Rh", "Rh", "Rh", "Rh", "Rh", "Rh", "Rh", "Rh", "Rh", "Rh", "Rh", "Rh", "Rh", "Rh", "Rh", "Rh", "Rh", "Rh", "Rh"], "positions_angstrom": [[-2.959, 2.656, 5.5], [-9.147, 2.656, 5.5], [-15.336, 2.656, 5.5], [-2.418, 0.489, 6.094], [-8.607, 0.489, 6.094], [-14.795, 0.489, 6.094], [-0.535, 1.741, 6.042], [-6.723, 1.741, 6.042], [-12.911, 1.741, 6.042], [-0.067, 3.885, 6.728], [-6.255, 3.885, 6.728], [-12.443, 3.885, 6.728], [-4.607, 1.748, 6.892], [-10.795, 1.748, 6.892], [-16.983, 1.748, 6.892], [-2.205, 2.664, 7.656], [-8.393, 2.664, 7.656], [-14.581, 2.664, 7.656], [-4.101, 3.984, 7.426], [-10.289, 3.984, 7.426], [-16.477, 3.984, 7.426], [-1.541, 0.422, 8.167], [-7.729, 0.422, 8.167], [-13.917, 0.422, 8.167], [-18.536, 2.6, 8.536], [-6.16, 2.6, 8.536], [-12.348, 2.6, 8.536], [-5.522, 0.472, 9.136], [-11.71, 0.472, 9.136], [-17.898, 0.472, 9.136], [-3.682, 1.784, 9.112], [-9.87, 1.784, 9.112], [-16.058, 1.784, 9.112], [-3.094, 3.92, 9.768], [-9.282, 3.92, 9.768], [-15.47, 3.92, 9.768], [-1.537, 1.733, 10.028], [-7.732, 1.73, 10.026], [-13.91, 1.735, 10.022], [-5.312, 2.658, 10.661], [-11.478, 2.654, 10.646], [-17.682, 2.666, 10.714], [-0.95, 3.982, 10.713], [-7.16, 3.973, 10.675], [-13.326, 3.976, 10.664], [-4.672, 0.4, 11.252], [-10.84, 0.399, 11.253], [-17.028, 0.415, 11.29], [-3.104, 2.62, 11.637], [-9.296, 2.613, 11.626], [-15.427, 2.626, 11.634], [-2.441, 0.494, 12.147], [-8.652, 0.471, 12.167], [-14.774, 0.474, 12.182], [-0.516, 1.821, 12.459], [-6.791, 1.801, 12.31], [-12.906, 1.803, 12.265], [0.032, 3.973, 13.0], [-6.28, 3.92, 12.873], [-12.356, 3.921, 12.844], [-4.665, 1.702, 13.045], [-10.802, 1.726, 13.036], [-16.872, 1.726, 13.091], [-2.287, 2.723, 13.726], [-8.503, 2.666, 13.733], [-14.496, 2.675, 13.72], [-4.306, 3.911, 13.879], [-10.382, 3.983, 13.956], [-16.37, 4.0, 13.914], [-1.854, 0.486, 14.252], [-7.854, 0.44, 14.246], [-13.812, 0.463, 14.239], [-19.7, 8.151, 16.168], [-18.539, 6.052, 15.003], [-22.392, 8.228, 16.142], [-21.092, 6.046, 16.127], [-24.965, 8.247, 15.875], [-23.658, 6.058, 15.483], [-27.718, 8.264, 16.072], [-26.316, 6.12, 16.116], [-30.406, 8.274, 15.856], [-29.005, 6.091, 15.542], [-33.13, 8.167, 16.15], [-31.691, 6.112, 16.007], [-35.769, 8.147, 16.083], [-34.459, 5.972, 15.593], [-19.73, 5.405, 18.268], [-18.425, 7.588, 18.396], [-22.431, 5.401, 18.292], [-21.076, 7.586, 18.372], [-25.046, 5.394, 18.246], [-23.75, 7.58, 18.305], [-27.734, 5.406, 18.25], [-26.385, 7.594, 18.342], [-30.358, 5.404, 18.16], [-29.069, 7.586, 18.289], [-33.047, 5.418, 18.236], [-31.702, 7.597, 18.335], [-35.686, 5.432, 18.094], [-34.39, 7.593, 18.363], [-19.766, 6.886, 20.509], [-18.44, 4.698, 20.509], [-22.418, 6.886, 20.509], [-21.092, 4.698, 20.509], [-25.07, 6.886, 20.509], [-23.744, 4.698, 20.509], [-27.723, 6.886, 20.509], [-26.397, 4.698, 20.509], [-30.375, 6.886, 20.509], [-29.049, 4.698, 20.509], [-33.027, 6.886, 20.509], [-31.701, 4.698, 20.509], [-35.679, 6.886, 20.509], [-34.353, 4.698, 20.509], [-19.766, 8.344, 22.696], [-18.44, 6.156, 22.696], [-22.418, 8.344, 22.696], [-21.092, 6.156, 22.696], [-25.071, 8.344, 22.696], [-23.745, 6.156, 22.696], [-27.723, 8.344, 22.696], [-26.397, 6.156, 22.696], [-30.375, 8.344, 22.696], [-29.049, 6.156, 22.696], [-33.027, 8.344, 22.696], [-31.701, 6.156, 22.696], [-35.679, 8.344, 22.696], [-34.353, 6.156, 22.696]]}, "structure_relaxed_by_DFT": {"cell_angstrom": [[0.0, 4.376, 0.0], [-18.564, 0.0, 0.0], [0.0, 0.0, 28.196]], "elements": ["Si", "Si", "Si", "Co", "Co", "Co", "Si", "Si", "Si", "Co", "Co", "Co", "Co", "Co", "Co", "Co", "Co", "Co", "Si", "Si", "Si", "Si", "Si", "Si", "Si", "Si", "Si", "Co", "Co", "Co", "Si", "Si", "Si", "Co", "Co", "Co", "Co", "Co", "Co", "Co", "Co", "Co", "Si", "Si", "Si", "Si", "Si", "Si", "Si", "Si", "Si", "Co", "Co", "Co", "Si", "Si", "Si", "Co", "Co", "Co", "Co", "Co", "Co", "Co", "Co", "Co", "Si", "Si", "Si", "Si", "Si", "Si", "Rh", "Rh", "Rh", "Rh", "Rh", "Rh", "Rh", "Rh", "Rh", "Rh", "Rh", "Rh", "Rh", "Rh", "Rh", "Rh", "Rh", "Rh", "Rh", "Rh", "Rh", "Rh", "Rh", "Rh", "Rh", "Rh", "Rh", "Rh", "Rh", "Rh", "Rh", "Rh", "Rh", "Rh", "Rh", "Rh", "Rh", "Rh", "Rh", "Rh", "Rh", "Rh", "Rh", "Rh", "Rh", "Rh", "Rh", "Rh", "Rh", "Rh", "Rh", "Rh", "Rh", "Rh", "Rh", "Rh"], "positions_angstrom": [[-2.959, 2.656, 5.5], [-9.147, 2.656, 5.5], [-15.336, 2.656, 5.5], [-2.418, 0.489, 6.094], [-8.607, 0.489, 6.094], [-14.795, 0.489, 6.094], [-0.535, 1.741, 6.042], [-6.723, 1.741, 6.042], [-12.911, 1.741, 6.042], [-0.067, 3.885, 6.728], [-6.255, 3.885, 6.728], [-12.443, 3.885, 6.728], [-4.607, 1.748, 6.892], [-10.795, 1.748, 6.892], [-16.983, 1.748, 6.892], [-2.205, 2.664, 7.656], [-8.393, 2.664, 7.656], [-14.581, 2.664, 7.656], [-4.101, 3.984, 7.426], [-10.289, 3.984, 7.426], [-16.477, 3.984, 7.426], [-1.541, 0.422, 8.167], [-7.729, 0.422, 8.167], [-13.917, 0.422, 8.167], [-18.536, 2.6, 8.536], [-6.16, 2.6, 8.536], [-12.348, 2.6, 8.536], [-5.522, 0.472, 9.136], [-11.71, 0.472, 9.136], [-17.898, 0.472, 9.136], [-3.682, 1.784, 9.112], [-9.87, 1.784, 9.112], [-16.058, 1.784, 9.112], [-3.094, 3.92, 9.768], [-9.282, 3.92, 9.768], [-15.47, 3.92, 9.768], [-1.536, 1.742, 10.047], [-7.736, 1.744, 10.035], [-13.916, 1.744, 10.032], [-5.306, 2.66, 10.661], [-11.472, 2.654, 10.646], [-17.678, 2.657, 10.709], [-0.947, 3.986, 10.711], [-7.161, 3.983, 10.66], [-13.332, 3.979, 10.652], [-4.673, 0.404, 11.253], [-10.835, 0.401, 11.247], [-17.028, 0.405, 11.285], [-3.118, 2.618, 11.639], [-9.297, 2.612, 11.627], [-15.431, 2.628, 11.64], [-2.458, 0.487, 12.136], [-8.658, 0.464, 12.172], [-14.781, 0.471, 12.192], [-0.522, 1.813, 12.42], [-6.794, 1.805, 12.273], [-12.909, 1.795, 12.229], [0.034, 3.965, 12.983], [-6.278, 3.924, 12.849], [-12.351, 3.907, 12.82], [-4.679, 1.707, 13.058], [-10.807, 1.721, 13.046], [-16.87, 1.713, 13.09], [-2.274, 2.737, 13.728], [-8.5, 2.68, 13.739], [-14.476, 2.672, 13.735], [-4.313, 3.917, 13.868], [-10.394, 3.981, 13.949], [-16.372, 3.977, 13.918], [-1.827, 0.508, 14.219], [-7.816, 0.44, 14.23], [-13.764, 0.477, 14.223], [-19.726, 8.168, 16.124], [-18.516, 6.088, 14.979], [-22.405, 8.239, 16.11], [-21.108, 6.057, 16.076], [-25.012, 8.256, 15.922], [-23.693, 6.065, 15.517], [-27.737, 8.275, 16.036], [-26.361, 6.121, 16.078], [-30.45, 8.296, 15.836], [-29.052, 6.108, 15.547], [-33.158, 8.206, 16.096], [-31.728, 6.13, 16.01], [-35.798, 8.223, 16.066], [-34.489, 6.036, 15.615], [-19.758, 5.402, 18.241], [-18.449, 7.578, 18.332], [-22.451, 5.402, 18.246], [-21.092, 7.589, 18.322], [-25.063, 5.405, 18.224], [-23.754, 7.584, 18.273], [-27.75, 5.414, 18.226], [-26.399, 7.602, 18.289], [-30.373, 5.411, 18.139], [-29.08, 7.595, 18.247], [-33.064, 5.418, 18.218], [-31.726, 7.605, 18.284], [-35.704, 5.423, 18.125], [-34.406, 7.595, 18.309], [-19.783, 6.889, 20.471], [-18.457, 4.701, 20.471], [-22.435, 6.889, 20.471], [-21.109, 4.701, 20.471], [-25.087, 6.889, 20.471], [-23.761, 4.701, 20.471], [-27.739, 6.889, 20.471], [-26.413, 4.701, 20.471], [-30.391, 6.889, 20.471], [-29.065, 4.701, 20.471], [-33.043, 6.889, 20.471], [-31.717, 4.701, 20.471], [-35.695, 6.889, 20.471], [-34.369, 4.701, 20.471], [-19.783, 8.347, 22.658], [-18.457, 6.16, 22.658], [-22.435, 8.347, 22.658], [-21.109, 6.16, 22.658], [-25.087, 8.347, 22.658], [-23.761, 6.16, 22.658], [-27.739, 8.347, 22.658], [-26.413, 6.16, 22.658], [-30.391, 8.347, 22.658], [-29.065, 6.16, 22.658], [-33.043, 8.347, 22.658], [-31.717, 6.16, 22.658], [-35.695, 8.347, 22.658], [-34.369, 6.16, 22.658]]}, "notes_on_the_results": {"known_limit": "The work to part is the strained film's, while the metal's surface energy is the unstrained one. The contact angle, the cap on the work of adhesion and any interface energy therefore mix the two, and may be biased where the strain changes the film's area by over 5%, as it does in this cell. The size of that bias wasn't calculated. ", "warnings": ["The first layer has been pulled out of shape. For 1 of its 14 Rh, the nearest atom of the film's other layers is 3.50 Å away, against 2.63 Å as it was laid. Parting the film just behind that layer wasn't calculated.", "By PET-MAD's energies of known phases, these two would react, by 0.19 eV an atom. This is their contact before any new phase has grown."]}, "run_times": ["search of a film's placings with PET-MAD (128 atoms): 155 s on 16 vCPUs (AMD EPYC).", "r²SCAN+rVV10 relaxation of a slab, 5 runs (56 to 128 atoms): 41 to 1,687 s each on 16 vCPUs (AMD EPYC, Intel Xeon)."]}